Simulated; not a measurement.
{"series": "Binding of F⁻, to give Fe(II) with n × fluoride, at a net charge of +2 − n", "what_changes": "the number of ligands, n", "about": "These values are gathered from the members' own records, and the series may have further members that aren't given here. A pair of members is compared in the methods that have both. The methods disagree on it if two put it in opposite orders, each by more than any stated margin, and it's otherwise too close to tell if one is within that margin. Signs are counted likewise. A percentage is null where the mean size is within the margin. Agreement between methods doesn't show that they're right.", "quantities": [{"quantity": "log₁₀ K of binding, with 12 outer waters", "methods_and_checks": ["Single points in def2-TZVPD and SMD water, with any CCSD(T) in a local approximation (DLPNO) and near its basis limit, on B3LYP-D4's structures and vibrations of the lowest forms that a learned potential proposed, at 25 °C. Any CCSD(T) has ωB97M-V's outer waters. All methods share their arrangements, which scatter by about 6 kJ/mol a solute, so small differences between members may be chance. Against 553 binding constants that were measured, or follow from measured constants, ωB97M-V's values with 12 outer waters were 2.5 powers of ten off on average (50% of their mean size), with a mean error of +1.8. The other methods' average misses were: PBE0-D3(BJ) 3.3, r²SCAN-D4 2.9, CCSD(T) 2.5 (on 131). Between like-charged cases that differ only in the ion or the ligand, the 2741 changes were off by 67% of their measured mean size, and 92% of the 1754 of a power of ten or more had the right sign. Within one oxidation state, the 2708 changes were off by 67% of their measured mean size, and 92% of the 1736 of a power of ten or more had the right sign. The check of ωB97M-V, whose marks were 2 powers of ten, 50% and 85%, was missed."], "members": [{"member": "n = 1", "note": "[Fe(H₂O)₆]²⁺ + F⁻ ⇌ [FeF(H₂O)₅]⁺ + H₂O.", "ωB97M-V": 4.2, "PBE0-D3(BJ)": 3.7, "r²SCAN-D4": 4.5}, {"member": "n = 2", "note": "[FeF(H₂O)₅]⁺ + F⁻ ⇌ [FeF₂(H₂O)₄] + H₂O.", "ωB97M-V": 0.4, "PBE0-D3(BJ)": 0.1, "r²SCAN-D4": 0.1}, {"member": "n = 3", "note": "[FeF₂(H₂O)₄] + F⁻ ⇌ [FeF₃(H₂O)₃]⁻ + H₂O.", "ωB97M-V": -1.2, "PBE0-D3(BJ)": -1.4, "r²SCAN-D4": -1.4}, {"member": "n = 4", "note": "[FeF₃(H₂O)₃]⁻ + F⁻ ⇌ [FeF₄(H₂O)₂]²⁻ + H₂O. Its record lists a doubt.", "ωB97M-V": -3.6, "PBE0-D3(BJ)": -4.0, "r²SCAN-D4": -3.7}], "agreement": {"margin": 0.5, "all methods": {"on_each_member's_sign": {"agree": 3, "disagree": 0, "too_close_to_tell": 1}, "on_each_pair's_order": {"agree": 6, "disagree": 0}}, "PBE0-D3(BJ) against ωB97M-V": {"on_each_member's_sign": {"agree": 3, "disagree": 0, "too_close_to_tell": 1}, "on_each_pair's_order": {"agree": 6, "disagree": 0}, "mean_difference": -0.35, "mean_absolute_difference_as_percent_of_the_mean_size": 14.9, "mean_absolute_difference_in_changes_between_members_as_percent_of_their_mean_size": 4.0}, "r²SCAN-D4 against ωB97M-V": {"on_each_member's_sign": {"agree": 3, "disagree": 0, "too_close_to_tell": 1}, "on_each_pair's_order": {"agree": 6, "disagree": 0}, "mean_difference": -0.075, "mean_absolute_difference_as_percent_of_the_mean_size": 9.6, "mean_absolute_difference_in_changes_between_members_as_percent_of_their_mean_size": 7.6}}}, {"quantity": "log₁₀ K of binding, with no outer waters", "methods_and_checks": ["Single points in def2-TZVPD and SMD water, with any CCSD(T) in a local approximation (DLPNO) and near its basis limit, on B3LYP-D4's structures and vibrations of the lowest forms that a learned potential proposed, at 25 °C. Each species' form was chosen by ωB97M-V, allowing for outer waters, and so needn't be its lowest without them, or in another method. Against 553 binding constants that were measured, or follow from measured constants, ωB97M-V's values with no outer waters were 9.3 powers of ten off on average (185% of their mean size), with a mean error of +9.3. The other methods' average misses were: PBE0-D3(BJ) 10.0, r²SCAN-D4 10.1, LC-ωPBE-D3(BJ) 10.4, CCSD(T) 9.1 (on 188). Between like-charged cases that differ only in the ion or the ligand, the 2741 changes were off by 121% of their measured mean size, and 93% of the 1754 of a power of ten or more had the right sign. Within one oxidation state, the 2708 changes were off by 120% of their measured mean size, and 93% of the 1736 of a power of ten or more had the right sign. The check of ωB97M-V, whose marks were 2 powers of ten, 50% and 85%, was missed."], "members": [{"member": "n = 1", "note": "[Fe(H₂O)₆]²⁺ + F⁻ ⇌ [FeF(H₂O)₅]⁺ + H₂O.", "ωB97M-V": 15.6, "PBE0-D3(BJ)": 15.5, "r²SCAN-D4": 17.2, "LC-ωPBE-D3(BJ)": 14.8}, {"member": "n = 2", "note": "[FeF(H₂O)₅]⁺ + F⁻ ⇌ [FeF₂(H₂O)₄] + H₂O.", "ωB97M-V": 12.9, "PBE0-D3(BJ)": 12.6, "r²SCAN-D4": 14.0, "LC-ωPBE-D3(BJ)": 12.0}, {"member": "n = 3", "note": "[FeF₂(H₂O)₄] + F⁻ ⇌ [FeF₃(H₂O)₂]⁻ + 2 H₂O.", "ωB97M-V": 7.5, "PBE0-D3(BJ)": 8.2, "r²SCAN-D4": 8.1, "LC-ωPBE-D3(BJ)": 8.0}, {"member": "n = 4", "note": "[FeF₃(H₂O)₂]⁻ + F⁻ ⇌ [FeF₄]²⁻ + 2 H₂O. Its record lists a doubt.", "ωB97M-V": 8.9, "PBE0-D3(BJ)": 9.7, "r²SCAN-D4": 10.7, "LC-ωPBE-D3(BJ)": 9.3}], "agreement": {"margin": 0.5, "all methods": {"on_each_member's_sign": {"agree": 4, "disagree": 0}, "on_each_pair's_order": {"agree": 6, "disagree": 0}}, "PBE0-D3(BJ) against ωB97M-V": {"on_each_member's_sign": {"agree": 4, "disagree": 0}, "on_each_pair's_order": {"agree": 6, "disagree": 0}, "mean_difference": 0.275, "mean_absolute_difference_as_percent_of_the_mean_size": 4.2, "mean_absolute_difference_in_changes_between_members_as_percent_of_their_mean_size": 14.5}, "r²SCAN-D4 against ωB97M-V": {"on_each_member's_sign": {"agree": 4, "disagree": 0}, "on_each_pair's_order": {"agree": 6, "disagree": 0}, "mean_difference": 1.27, "mean_absolute_difference_as_percent_of_the_mean_size": 11.4, "mean_absolute_difference_in_changes_between_members_as_percent_of_their_mean_size": 14.5}, "LC-ωPBE-D3(BJ) against ωB97M-V": {"on_each_member's_sign": {"agree": 4, "disagree": 0}, "on_each_pair's_order": {"agree": 6, "disagree": 0}, "mean_difference": -0.2, "mean_absolute_difference_as_percent_of_the_mean_size": 5.8, "mean_absolute_difference_in_changes_between_members_as_percent_of_their_mean_size": 19.1}}}, {"quantity": "the product's shortest bond from the centre to that ligand, in Å", "methods_and_checks": ["B3LYP-D4 in C-PCM water, with no outer waters. Each species' form was chosen by ωB97M-V, allowing for outer waters, and so needn't be its lowest without them, or in another method."], "members": [{"member": "n = 1", "note": "In [FeF(H₂O)₅]⁺.", "B3LYP-D4": 1.92}, {"member": "n = 2", "note": "In [FeF₂(H₂O)₄].", "B3LYP-D4": 1.942}, {"member": "n = 3", "note": "In [FeF₃(H₂O)₂]⁻.", "B3LYP-D4": 1.935}, {"member": "n = 4", "note": "In [FeF₄]²⁻.", "B3LYP-D4": 1.967}]}]}